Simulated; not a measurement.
{"formula": "Ca(H2PO4)2·H2O", "space_group": "P-1", "property": "spin–orbit splittings at the band edges", "method": {"name": "r²SCAN with spin–orbit coupling", "program": "dft", "known_error": "In our tests on 11 semiconductors with no atom heavier than tellurium, r²SCAN's split-off energies were typically 5% under the measured ones (in Carrier and Wei, arXiv:cond-mat/0403409), while its gaps are usually too narrow, and its spin splittings have had only one test against measurement (Sakano et al., arXiv:1205.3005)."}, "notes": ["The bands, and so the gap, were made self-consistent with spin–orbit coupling, with no atom moved.", "The crystal has an inversion, which with time reversal keeps every level twofold, so no band's spins are split.", "Coordinates of k are in the reciprocal axes of the conventional cell.", "The remaining notes are on the crystal's structure and ground state.", "The gap in r²SCAN+rVV10 is typically 20 to 30% too narrow, by our tests."], "structure": {"cell": {"a": 5.582, "b": 6.139, "c": 11.851, "alpha": 93.12, "beta": 96.38, "gamma": 114.05}, "sites": [["Ca", "2i", 0.0388, 0.2746, 0.1035], ["H", "2i", 0.0462, 0.2147, 0.4922], ["H", "2i", 0.0494, 0.639, 0.3079], ["H", "2i", 0.1611, 0.618, 0.6948], ["H", "2i", 0.3105, 0.4338, 0.7927], ["H", "2i", 0.3416, 0.7928, 0.522], ["H", "2i", 0.4363, 0.0452, 0.1954], ["P", "2i", 0.2708, 0.1136, 0.3738], ["P", "2i", 0.4692, 0.2226, 0.902], ["O", "2i", 0.0698, 0.5015, 0.7458], ["O", "2i", 0.1504, 0.2763, 0.4288], ["O", "2i", 0.1735, 0.8716, 0.4216], ["O", "2i", 0.2143, 0.0984, 0.2456], ["O", "2i", 0.2384, 0.1593, 0.9671], ["O", "2i", 0.253, 0.6718, 0.0348], ["O", "2i", 0.4061, 0.9779, 0.8281], ["O", "2i", 0.4178, 0.7538, 0.594], ["O", "2i", 0.4787, 0.4153, 0.817]], "relaxed_in": "r²SCAN+rVV10", "starting_structure": "a measured one from the Crystallography Open Database"}, "values": {"r²SCAN_gap_without_the_coupling_eV": 6.33, "r²SCAN_gap_with_the_coupling_eV": 6.32, "valence_top_at": "near k = (0.04, 0.42, −0.08)", "conduction_bottom_at": "Γ", "valence_spin_splitting_meV": 0, "valence_spin_splitting_coefficient_α_eV_Å": 0, "conduction_spin_splitting_meV": 0, "conduction_spin_splitting_coefficient_α_eV_Å": 0}, "ground_state": {"method": "r²SCAN+rVV10", "program": "dft", "energy_above_hull_meV_per_atom": 0, "magnetic_order": "none"}, "notes_on_the_results": {"notes": ["Without the coupling, neither edge is a threefold level that lies clear of the other bands, so no split-off energy is given."]}, "run_times": {"this_property": ["r²SCAN single point, 2 runs (36 atoms): 8 s (30 k-points) and 12 s (120 k-points) on 16 vCPUs (AMD EPYC).", "r²SCAN single point with band energies, 2 runs (36 atoms, 30 k-points): 6 s (bands at 15 k-points) and 20 s (bands at 111 k-points) on 16 vCPUs (AMD EPYC).", "r²SCAN+SOC single point with band energies (36 atoms, 30 k-points, with a search for the band edges over many further k-points): 23 s on 16 vCPUs (AMD EPYC).", "Together these used 18 vCPU-minutes."]}}